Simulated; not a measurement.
{"formula": "BaLuCuTe2Se", "space_group": "Cmcm", "property": "spin–orbit splittings at the band edges", "method": {"name": "r²SCAN with spin–orbit coupling", "program": "dft", "known_error": "In our tests on 11 semiconductors with no atom heavier than tellurium, r²SCAN's split-off energies were typically 5% under the measured ones (in Carrier and Wei, arXiv:cond-mat/0403409), while its gaps are usually too narrow, and its spin splittings have had only one test against measurement (Sakano et al., arXiv:1205.3005)."}, "notes": ["The bands, and so the gap, were made self-consistent with spin–orbit coupling, with no atom moved.", "The crystal has an inversion, which with time reversal keeps every level twofold, so no band's spins are split.", "Coordinates of k are in the reciprocal axes of the conventional cell.", "The remaining notes are on the crystal's structure and ground state.", "r²SCAN+rVV10 puts Cu's and Ag's filled d levels too high, so such a compound's gap is typically 0.6 to 1.1 eV too narrow, and can close.", "With spin–orbit coupling a gap in r²SCAN+rVV10 is usually too narrow, so it needn't be nearer the real one than the gap without."], "values": {"r²SCAN_gap_without_the_coupling_eV": 0.82, "r²SCAN_gap_with_the_coupling_eV": 0.68, "valence_top_at": "Γ", "conduction_bottom_at": "zone-boundary point k = (0, 1, 0)", "valence_spin_splitting_meV": 0, "valence_spin_splitting_coefficient_α_eV_Å": 0, "conduction_spin_splitting_meV": 0, "conduction_spin_splitting_coefficient_α_eV_Å": 0}, "structure": {"cell": {"a": 4.284, "b": 14.624, "c": 10.709}, "sites": [["Ba", "4c", 0, 0.2677, 0.25], ["Lu", "4a", 0, 0, 0], ["Cu", "4c", 0, 0.5285, 0.25], ["Te", "8f", 0, 0.3618, 0.5574], ["Se", "4c", 0, 0.9386, 0.25]], "relaxed_in": "r²SCAN+rVV10", "starting_structure": "a calculated one from the Open Quantum Materials Database"}, "ground_state": {"method": "r²SCAN+rVV10", "program": "dft", "energy_above_hull_meV_per_atom": 1, "magnetic_order": "none"}, "notes_on_the_results": {"notes": ["Without the coupling, the valence edge at Γ has three levels within 175 meV. With it, the second pair of levels there lies 109 meV lower than the first, and the third 488 meV lower. The closest fit to one threefold level has a split-off energy of 416 meV. That doesn't count as a value, since without the coupling another level lies 473 meV lower, and the coupling here may be strong enough to mingle the two.", "Without the coupling, the conduction edge isn't a threefold level that lies clear of the other bands, so it gets no split-off energy."]}, "run_times": {"this_property": ["r²SCAN single point, 2 runs (12 atoms): 23 s (48 k-points) and 25 s (120 k-points) on 4 vCPUs (Intel Xeon).", "r²SCAN single point with band energies (12 atoms, 80 k-points, bands at 99 k-points): 17 s on 16 vCPUs (Intel Xeon).", "r²SCAN single point with band energies (12 atoms, 80 k-points, bands at 8 k-points): 19 s on 4 vCPUs (Intel Xeon).", "r²SCAN+SOC single point with band energies (12 atoms, 81 k-points, with a search for the band edges over many further k-points): 37 s on 16 vCPUs (Intel Xeon).", "Together these used 19 vCPU-minutes."]}}